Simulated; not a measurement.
{"formula": "AuGeP", "space_group": "R3m", "property": "refractive index and optical absorption", "method": {"name": "r²SCAN by independent particles, moved to HSE06's gap, without excitons, local fields, phonons or spin–orbit coupling", "program": "dft", "known_error": "In our tests on 54 crystals with direct gaps over 1.2 eV, it missed the refractive index measured below the gap by 3% on average, while Abbe numbers were about a quarter too high, and absorption near the edge was often only half the measured."}, "notes": ["The onsets share the error of HSE06's gap. In our tests on 150 semiconductors to which it gave 1 to 4 eV, HSE06 missed the measured gap by 0.3 eV on average, and was up to about 1 eV too narrow in ionic ones.", "Coordinates of k are in the reciprocal axes of the conventional cell.", "The remaining notes are on the crystal's structure and ground state.", "With spin–orbit coupling a gap in r²SCAN is usually too narrow, so it needn't be nearer the real one than the gap without."], "caution": "Some of these results are doubtful; see the notes after them.", "values": {"refractive_index_at_long_wavelengths": 3.31, "electronic_permittivity": 10.9, "refractive_index_at_589_nm": 3.98, "refractive_index_at_589_nm_by_polarisation": {"across c": 3.95, "along c": 4.04}, "birefringence_at_long_wavelengths": 0.26, "birefringence_at_589_nm": 0.089, "abbe_number": null, "onset_of_direct_absorption_at_1_per_μm_eV": 1.9, "onset_above_band_gap_eV": 0.59, "onset_of_direct_absorption_at_10_per_μm_eV": 2.22, "direct_absorption_at_589_nm_per_μm": 8.0, "efficiency_of_an_ideal_solar_cell_0.5_μm_thick_by_direct_absorption_percent": 15.4}, "structure": {"cell": {"a": 3.599, "c": 17.493}, "sites": [["Au", "3a", 0, 0, 0], ["Ge", "3a", 0, 0, 0.1384], ["P", "3a", 0, 0, 0.8667]], "relaxed_in": "r²SCAN", "starting_structure": "a guess, made by putting other elements into another crystal's structure, and relaxing or resizing it with learned potentials"}, "ground_state": {"method": "r²SCAN", "program": "dft", "energy_above_hull_meV_per_atom": 52, "magnetic_order": "none"}, "notes_on_the_results": {"notes": ["Every transition is moved up by 0.40 eV, which makes the least direct gap 1.90 eV, as in HSE06. The band gap in HSE06 is 1.31 eV, and without phonons nothing is absorbed between the two.", "The transition across r²SCAN's least direct gap, at a point near k = (0, 0.44, 0.32), is allowed: its Kane energy 2|p|²/m is 3.57 eV, as a mean over polarisations (4.8 across c and 1.2 along c).", "The polarisations' onsets lie close together: their spread, from where one reaches 1 per μm to where all do, is 0.03 eV.", "Up to 9 eV, the mean ε₂, smoothed by 0.1 eV, has a peak of 18 at 4.1 eV.", "Light of 589 nm lies above the direct gap, so the index there is the real part of a complex one, which we haven't tested and which can change fast with the wavelength. The mean index rises by 0.0214 from 656 to 486 nm, for an Abbe number of 139.4, which doesn't count, since the crystal absorbs at or near those wavelengths.", "Sunlight (AM1.5G) offers 35.6 mA/cm² above the band gap of 1.31 eV, of which a film 500 nm thick on a mirror, with no reflection at its front, absorbs 16.8 by direct transitions. With only the radiative loss of a perfect absorber with that gap, a film's efficiency would be 15.4%. With so indirect a gap a real film also absorbs with a phonon's help, as silicon does, and could be far more efficient.", "Spin–orbit coupling, which is left out, narrows the least direct gap by 0.19 eV, and may move the onsets by as much. The absorption at 589 nm could then be much stronger.", "The remaining notes are on the crystal's structure and ground state.", "The crystal lies 52 meV per atom above another structure of this formula, one from our own calculations in space group Cc.", "At its size, the gap in r²SCAN is typically 20 to 40% too narrow, by our tests, and can be under half the real one."]}, "run_times": {"this_property": ["HSE06 single point with band energies (3 atoms, 256 k-points, bands at 4 k-points): 19 s on 16 vCPUs (AMD EPYC).", "r²SCAN single point with independent-particle optics (3 atoms, 256 k-points, 33 bands, k·p interpolation between the k-points): 17 s on 4 vCPUs (AMD EPYC).", "r²SCAN single point with independent-particle optics (3 atoms, 256 k-points, 1 k-point for the optics, 6 empty bands): 5 s on 4 vCPUs (AMD EPYC).", "Together these used 6.5 vCPU-minutes."]}}